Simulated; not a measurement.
{"series": "Guests put into the same voids of amorphous Ta₃₉Al₁₄N₄₇, in which only the guest changes", "guest": "Na", "host": "amorphous Ta₃₉Al₁₄N₄₇", "what": "One extra Na atom, put in turn into each cell's roomiest void and the roomiest that lies 4.5 Å or more from that, and the lowest way that was found out of the place in which it comes to rest. That can be the site of a host atom, which it has pushed away. These are single hops, often uphill or with neighbours moving too, and not a path across the film.", "method": "Plane-wave PAW DFT in our DFT code, in neutral cells at the host's own lattice, with a Gaussian smearing of 0.1 eV and no vibrational terms. r²SCAN relaxed the atoms to about 0.025 eV/Å, and ran climbing-image elastic bands to 0.06, at the one k-point (¼, ¼, ¼) and without the program's default test that a top has only one unstable direction. Its energies are single points with a search for lower electronic states, on a shifted 2×2×2 mesh, with a smooth cutoff centred on 510 eV, and are extrapolated to no smearing. PBEsol and RPBE have the same structures, scaled to the host's volume in that functional, with no relaxation or search of their own, so a very low barrier can come out negative. They start from r²SCAN's state, or for a foreign guest from V to Ni afresh, with a moment on it.", "search": "The learned potential PET-MAD-S 1.6 let the guest fall, up to six times, to any lower state that it found within 2 Å or behind a barrier under 0.3 eV. It then pulled it in up to 16 directions until it rested in a well 2 Å or more away, and relaxed up to six of those paths. r²SCAN ran up to four of the lowest. From r²SCAN's start, another learned potential then made bands to up to 32 points around the guest, and r²SCAN ran up to three of the lowest. Where r²SCAN met a lower start, both searches proposed again from there, for up to six rounds in all. r²SCAN's lowest band from the last start that moves the guest 1.8 Å or more is given, with any that ends in a well preferred.", "definitions": "The solution energy is the cell's with the guest, less the host's and that of an atom of the guest's element. Where the host relaxed to a lower state once the guest was taken out, that state is the reference (host_settled_by_eV). The barrier is the path's top over its start, and the top over the element is the sum of those two. Any settling of the glass along the path counts in its top and end. An element's reference is its crystal, relaxed in each functional: body-centred cubic Na. A rate is (kT/h) exp(−barrier/kT), with that prefactor assumed, for a guest that is already at the start. It ignores the hop back, and so is no rate of diffusion. Neighbours lie within 0.45 Å of the sum of the two covalent radii. Charges and volumes are Bader's, and are null where the program warned of unstable basins at or beside the guest, and for Be, whose charges proved erratic. Moments are Hirshfeld's, and in a host that is otherwise no magnet a small one on the cell alone may be an artefact. atoms_near lists those within 3.6 Å of the guest, by their x, y and z from it in Å. band is at the one k-point, and gives each image's distance of the guest from its start in Å, and its energy in eV. Of the other bands, an unfinished one was usually stopped as too high, so its top is no saddle, and one to no well ends under 0.05 eV below its top. band's_warnings are the program's own codes. estimated_change_at_a_relaxed_volume_eV comes from the pressures and the bulk modulus, and isn't included in any value.", "lab_check": "This missed its check. It rests on three loose measurements of Cu's activation energy, with a mark of 25% on average. The last probably includes the energy of solution, and our mean top over the element is 58% under it. We found no value that we could use for amorphous Ta–N, Ta–Si–N, Ti–Si–N, W–N or a carbide. In 32 scored cases in metallic glasses the same barrier was on average 53% off, and too low in all. So these single hops' barriers and rates shouldn't be taken for those of long-range diffusion. No solution energy was checked.", "known_errors": "Sites differ, so in nitrides and carbides a case's mean solution energy has a standard error of about 0.24 eV (34% of its typical size), and its mean barrier one of 0.23 eV (18%). In other hosts those are 0.16 eV (26%) and 0.18 eV (16%). A missed path leaves a barrier too high, and a missed site leaves a solution energy too high and usually its barrier too low. A settling of the glass that no run exposed counts as binding, and leaves a solution energy too low. The later rounds of the search lowered the first round's top by over 0.1 eV in 161 of 791 voids. In 5% of hops the motion across the top is chiefly the host's, so the barrier of the guest's own step may differ. In 15 cases, a search twice as hard from another seed moved 90 solution energies by a mean of 0.24 eV (31% of their mean size): 22 down and 14 up by over 0.1 eV, and at worst by 2.0. It moved 88 barriers by a mean of 0.29 eV (22% of their mean size): 22 down and 24 up by over 0.1 eV, and at worst by 2.5. It moved those 15 cases' mean barriers by a mean of 0.16 eV (12% of their mean size). Going from the one k-point to the mesh moved 1309 barriers of voids and vacancies by a mean of 0.05 eV (5% of their mean size), and a 3×3×3 mesh then moved 16 voids' barriers by a mean of 0.02 eV (1% of their mean size). VASP's r²SCAN, on the same structures, differed from 23 barriers by a mean of 0.005 eV (0.5% of their mean size). The test of a top's order left 13 voids' barriers unchanged, 12 of them in metallic glasses. Three more, in trial cells of nitrides, gave no comparison, as the repeat found a lower start. No larger cell was tried.", "the_host": {"cells": "3 periodic cells with no surface, chosen from four or five for a low energy and no strong Bragg peak, though so small a cell can be partly ordered or demixed. Learned potentials quenched them from the melt (NEP89, under 1 GPa, at about 500 and 600 K/ps; PET-MAD-S 1.6 at about 200 K/ps), with springs to keep hot anions from pairing. The learned PET-MAD-S 1.6 annealed each briefly and kept whichever of 430 or more local disturbances, swaps of unlike atoms among them, lowered it, and r²SCAN relaxed it to about zero stress. Such a glass can still settle further, and a deposited film can be more porous, less pure or crystalline.", "atoms_in_a_cell": {"Al": 16, "N": 52, "Ta": 44}, "in_r²SCAN_without_spin": {"density_g_cm3": 11.05, "one_cell's_rough_bulk_modulus_GPa": 220, "states_at_the_Fermi_level_per_eV_and_atom": 0.23}}, "over_the_voids": {"solution_energy_eV": {"count": 6, "mean": {"r²SCAN": 0.93, "PBEsol": 0.87, "RPBE": 1.25}, "r²SCAN's_range": [0.18, 1.75], "r²SCAN's_standard_error": 0.26, "methods'_agreement_beyond_0.05_eV": {"on_each_member's_sign": {"agree": 6, "disagree": 0}, "on_each_pair's_order": {"agree": 15, "disagree": 0}}}, "barrier_eV": {"count": 6, "mean": {"r²SCAN": 1.82, "PBEsol": 1.73, "RPBE": 1.51}, "r²SCAN's_range": [0.56, 3.09], "r²SCAN's_standard_error": 0.43, "methods'_agreement_beyond_0.05_eV": {"on_each_member's_sign": {"agree": 6, "disagree": 0}, "on_each_pair's_order": {"agree": 13, "disagree": 1, "too_close_to_tell": 1}}}, "top_over_the_element_eV": {"count": 6, "mean": {"r²SCAN": 2.75, "PBEsol": 2.61, "RPBE": 2.75}, "r²SCAN's_range": [1.66, 3.55], "r²SCAN's_standard_error": 0.29, "methods'_agreement_beyond_0.05_eV": {"on_each_member's_sign": {"agree": 6, "disagree": 0}, "on_each_pair's_order": {"agree": 13, "disagree": 2}}}}, "voids": [{"cell": 1, "solution_energy_eV": {"r²SCAN": 1.75, "PBEsol": 1.64, "RPBE": 2.01}, "end_over_start_eV": {"r²SCAN": 0.63, "PBEsol": 0.63, "RPBE": 0.58}, "log10_of_the_hop's_rate_per_s": {"100 °C": {"r²SCAN": -8.5, "PBEsol": -13.6, "RPBE": -4.1, "spread": 9.5}, "400 °C": {"r²SCAN": 1.3, "PBEsol": -1.5, "RPBE": 3.7, "spread": 5.2}}, "in_r²SCAN": {"start's_distance_from_the_void_Å": 0.2, "at_the_start": {"neighbours": {"Al": {"count": 3, "shortest_Å": 2.51, "mean_Å": 2.67}, "N": {"count": 6, "shortest_Å": 2.15, "mean_Å": 2.37}, "Ta": {"count": 7, "shortest_Å": 2.87, "mean_Å": 3.12}}, "charge_e": null, "moment_μB": 0.0, "atoms_near": "N 0.57 -2.06 -0.21; N -1.63 0.83 1.13; N -1.20 -0.02 -1.88; N 1.92 0.43 -1.33; N 0.99 1.34 1.87; Al 2.23 1.07 0.40; Al -2.40 0.98 -0.79; Al 2.06 -1.50 -1.15; N 0.17 2.74 -0.63; Ta 0.36 0.94 -2.68; Ta -0.34 -0.09 2.85; Ta -0.51 2.58 1.24; Ta -0.61 -2.14 -1.99; N 2.94 -0.39 1.24; Ta 1.81 -2.12 1.60; Ta -0.92 -2.99 0.80; N -0.16 -2.12 2.59; N -2.25 -2.72 -0.70"}, "host_atoms_displaced_over_1_Å_at_the_start": {}, "rise_in_the_cell's_pressure_on_insertion_GPa": 1.1, "estimated_change_at_a_relaxed_volume_eV": {"solution_energy": -0.02, "barrier": -0.25}, "at_the_top": {"neighbours": {"Al": {"count": 2, "shortest_Å": 2.43, "mean_Å": 2.48}, "N": {"count": 5, "shortest_Å": 2.09, "mean_Å": 2.29}, "Ta": {"count": 4, "shortest_Å": 2.76, "mean_Å": 3.18}}, "charge_e": 0.81, "volume_Å³": 6.7, "moment_μB": 0.0, "atoms_near": "N -0.17 -1.67 -1.24; N 1.10 1.81 0.60; N -0.38 -0.64 2.08; N 0.19 1.25 -2.03; Al -0.21 2.35 -0.60; Al -1.28 -2.17 0.11; N -1.84 1.76 0.02; Ta 0.58 1.24 2.40; Ta 0.82 -0.44 -2.64; N 2.99 -0.93 -0.53; N -2.76 -0.11 -1.93; Al 3.14 -0.38 1.20; Ta -2.16 -1.35 2.44; N 2.15 -0.04 2.84"}, "moving_most_across_the_top": "the guest", "at_the_end": {"neighbours": {"Al": {"count": 3, "shortest_Å": 2.54, "mean_Å": 2.74}, "N": {"count": 5, "shortest_Å": 2.19, "mean_Å": 2.33}, "Ta": {"count": 6, "shortest_Å": 2.89, "mean_Å": 3.09}}, "charge_e": 0.8, "volume_Å³": 6.6, "moment_μB": 0.0}, "jump_Å": 2.86, "neighbours_left_behind": 9, "other_atoms_that_moved_over_1_Å": ["Al 2.1"], "band": [[0.0, 0.0], [0.2, 0.51], [0.6, 0.28], [0.8, 0.58], [1.0, 0.87], [1.3, 1.05], [1.9, 1.67], [2.7, 1.22], [2.8, 1.08], [2.9, 0.73], [2.9, 0.68]], "other_bands'_tops_eV": ["3.56", "0.88 (to no well)", "2.33 (unfinished)"], "moved_with_spin": false, "rise_in_the_cell's_pressure_from_start_to_top_GPa": 2.73}}, {"cell": 1, "doubts": ["Some of these results are doubtful; see the notes after them."], "solution_energy_eV": {"r²SCAN": 1.61, "PBEsol": 1.55, "RPBE": 1.89}, "barrier_eV": {"r²SCAN": 0.56, "PBEsol": 0.69, "RPBE": 0.37}, "top_over_the_element_eV": {"r²SCAN": 2.17, "PBEsol": 2.24, "RPBE": 2.26}, "end_over_start_eV": {"r²SCAN": 0.34, "PBEsol": 0.26, "RPBE": 0.09}, "log10_of_the_hop's_rate_per_s": {"100 °C": {"r²SCAN": 5.3, "PBEsol": 3.5, "RPBE": 7.9, "spread": 4.4}, "400 °C": {"r²SCAN": 8.9, "PBEsol": 7.9, "RPBE": 10.4, "spread": 2.5}}, "in_r²SCAN": {"start's_distance_from_the_void_Å": 0.2, "at_the_start": {"neighbours": {"Al": {"count": 5, "shortest_Å": 2.52, "mean_Å": 2.8}, "N": {"count": 5, "shortest_Å": 2.1, "mean_Å": 2.29}, "Ta": {"count": 4, "shortest_Å": 2.67, "mean_Å": 2.97}}, "charge_e": 0.79, "volume_Å³": 6.3, "moment_μB": 0.0}, "host_atoms_displaced_over_1_Å_at_the_start": {}, "rise_in_the_cell's_pressure_on_insertion_GPa": 1.33, "estimated_change_at_a_relaxed_volume_eV": {"solution_energy": -0.03, "barrier": -0.08}, "at_the_top": {"neighbours": {"Al": {"count": 6, "shortest_Å": 2.52, "mean_Å": 2.8}, "N": {"count": 6, "shortest_Å": 2.2, "mean_Å": 2.32}, "Ta": {"count": 2, "shortest_Å": 2.9, "mean_Å": 2.95}}, "charge_e": 0.81, "volume_Å³": 6.3, "moment_μB": 0.0, "atoms_near": "N 0.19 2.18 0.17; N -1.45 -1.18 1.30; N 0.91 0.53 -2.02; N 1.36 -0.32 1.88; N -1.70 -0.32 -1.65; N 0.59 -2.17 -0.88; Al 0.29 -1.84 1.70; Al -2.54 -0.24 0.03; Al -0.19 -1.28 -2.40; Al 1.53 2.15 -1.20; Ta 1.52 1.90 1.57; Al -0.91 1.22 -2.47; Ta 2.41 -0.94 -1.52; Al -1.50 2.81 -0.04; N -2.92 1.63 0.26; Al 3.17 -0.38 1.32"}, "moving_most_across_the_top": "N, 6.5 Å from the guest", "at_the_end": {"neighbours": {"Al": {"count": 6, "shortest_Å": 2.5, "mean_Å": 2.79}, "N": {"count": 6, "shortest_Å": 2.2, "mean_Å": 2.33}, "Ta": {"count": 3, "shortest_Å": 2.99, "mean_Å": 3.32}}, "charge_e": null, "moment_μB": 0.0}, "jump_Å": 2.21, "neighbours_left_behind": 7, "other_atoms_that_moved_over_1_Å": ["Ta 1.2"], "band": [[0.0, 0.0], [1.0, 0.46], [1.7, 0.3], [1.8, 0.42], [1.8, -0.09], [1.8, 0.5], [1.8, 0.25], [1.9, 0.37], [2.1, 0.31], [2.2, 0.27]], "band's_warnings": ["neb_end_point"], "other_bands'_tops_eV": ["2.53", "2.64", "2.54 (unfinished)", "2.60 (unfinished)"], "moved_with_spin": false, "rise_in_the_cell's_pressure_from_start_to_top_GPa": 1.12}, "notes_on_the_results": {"doubts": ["The motion across the top is chiefly that of other atoms, so the barrier of the hopping atom's own step may differ."]}}, {"cell": 2, "solution_energy_eV": {"r²SCAN": 0.18, "PBEsol": 0.15, "RPBE": 0.5}, "barrier_eV": {"r²SCAN": 2.64, "PBEsol": 2.43, "RPBE": 2.33}, "top_over_the_element_eV": {"r²SCAN": 2.82, "PBEsol": 2.58, "RPBE": 2.83}, "end_over_start_eV": {"r²SCAN": 2.19, "PBEsol": 2.04, "RPBE": 1.86}, "log10_of_the_hop's_rate_per_s": {"100 °C": {"r²SCAN": -22.8, "PBEsol": -19.9, "RPBE": -18.5, "spread": 4.3}, "400 °C": {"r²SCAN": -6.6, "PBEsol": -5.0, "RPBE": -4.3, "spread": 2.3}}, "in_r²SCAN": {"start's_distance_from_the_void_Å": 0.5, "at_the_start": {"neighbours": {"Al": {"count": 2, "shortest_Å": 2.73, "mean_Å": 2.83}, "N": {"count": 6, "shortest_Å": 2.39, "mean_Å": 2.51}, "Ta": {"count": 8, "shortest_Å": 2.78, "mean_Å": 3.29}}, "charge_e": 0.82, "volume_Å³": 7.2, "moment_μB": 0.0}, "host_atoms_displaced_over_1_Å_at_the_start": {}, "rise_in_the_cell's_pressure_on_insertion_GPa": 0.87, "estimated_change_at_a_relaxed_volume_eV": {"solution_energy": 0.0, "barrier": -0.03}, "at_the_top": {"neighbours": {"Al": {"count": 4, "shortest_Å": 2.78, "mean_Å": 2.94}, "N": {"count": 6, "shortest_Å": 2.3, "mean_Å": 2.46}, "Ta": {"count": 6, "shortest_Å": 2.96, "mean_Å": 3.26}}, "charge_e": 0.83, "volume_Å³": 7.2, "moment_μB": 0.0}, "moving_most_across_the_top": "Al, 3.3 Å from the guest", "at_the_end": {"neighbours": {"Al": {"count": 4, "shortest_Å": 2.61, "mean_Å": 2.81}, "N": {"count": 5, "shortest_Å": 2.07, "mean_Å": 2.35}, "Ta": {"count": 5, "shortest_Å": 3.27, "mean_Å": 3.43}}, "charge_e": 0.82, "volume_Å³": 7.1, "moment_μB": 0.0}, "jump_Å": 2.43, "neighbours_left_behind": 10, "other_atoms_that_moved_over_1_Å": ["Al 2.3", "N 1.1", "Al 1.0"], "band": [[0.0, 0.0], [0.3, 0.55], [0.7, 2.18], [1.0, 2.62], [1.1, 2.41], [1.5, 2.24], [2.4, 2.04]], "other_bands'_tops_eV": ["2.91", "3.07 (unfinished)", "3.96 (unfinished)", "5.44 (unfinished)"], "moved_with_spin": false, "rise_in_the_cell's_pressure_from_start_to_top_GPa": 0.92}}, {"cell": 2, "solution_energy_eV": {"r²SCAN": 0.97, "PBEsol": 0.88, "RPBE": 1.32}, "barrier_eV": {"r²SCAN": 0.69, "PBEsol": 0.7, "RPBE": 0.59}, "top_over_the_element_eV": {"r²SCAN": 1.66, "PBEsol": 1.59, "RPBE": 1.91}, "end_over_start_eV": {"r²SCAN": -0.37, "PBEsol": -0.3, "RPBE": -0.41}, "log10_of_the_hop's_rate_per_s": {"100 °C": {"r²SCAN": 3.6, "PBEsol": 3.4, "RPBE": 4.9, "spread": 1.5}, "400 °C": {"r²SCAN": 8.0, "PBEsol": 7.9, "RPBE": 8.7, "spread": 0.8}}, "in_r²SCAN": {"start's_distance_from_the_void_Å": 0.1, "at_the_start": {"neighbours": {"Al": {"count": 3, "shortest_Å": 2.66, "mean_Å": 2.71}, "N": {"count": 7, "shortest_Å": 2.33, "mean_Å": 2.45}, "Ta": {"count": 6, "shortest_Å": 2.71, "mean_Å": 3.16}}, "charge_e": null, "moment_μB": 0.0}, "host_atoms_displaced_over_1_Å_at_the_start": {}, "rise_in_the_cell's_pressure_on_insertion_GPa": 0.44, "estimated_change_at_a_relaxed_volume_eV": {"solution_energy": 0.0, "barrier": 0.0}, "at_the_top": {"neighbours": {"Al": {"count": 3, "shortest_Å": 2.46, "mean_Å": 2.71}, "N": {"count": 4, "shortest_Å": 2.23, "mean_Å": 2.34}, "Ta": {"count": 4, "shortest_Å": 2.55, "mean_Å": 3.19}}, "charge_e": null, "moment_μB": 0.0}, "moving_most_across_the_top": "the guest", "at_the_end": {"neighbours": {"Al": {"count": 2, "shortest_Å": 2.48, "mean_Å": 2.61}, "N": {"count": 6, "shortest_Å": 2.18, "mean_Å": 2.46}, "Ta": {"count": 7, "shortest_Å": 2.82, "mean_Å": 3.13}}, "charge_e": null, "moment_μB": 0.0}, "jump_Å": 2.53, "neighbours_left_behind": 10, "other_atoms_that_moved_over_1_Å": [], "band": [[0.0, 0.0], [0.1, 0.01], [0.7, 0.48], [1.3, 0.72], [1.7, 0.52], [2.1, -0.05], [2.5, -0.34]], "other_bands'_tops_eV": ["0.72", "1.30 (unfinished)", "1.75 (unfinished)", "1.95 (unfinished)"], "moved_with_spin": false, "rise_in_the_cell's_pressure_from_start_to_top_GPa": 0.46}}, {"cell": 3, "solution_energy_eV": {"r²SCAN": 0.6, "PBEsol": 0.6, "RPBE": 0.95}, "barrier_eV": {"r²SCAN": 2.34, "PBEsol": 1.87, "RPBE": 1.85}, "top_over_the_element_eV": {"r²SCAN": 2.94, "PBEsol": 2.47, "RPBE": 2.8}, "end_over_start_eV": {"r²SCAN": 1.99, "PBEsol": 1.54, "RPBE": 1.53}, "log10_of_the_hop's_rate_per_s": {"100 °C": {"r²SCAN": -18.7, "PBEsol": -12.4, "RPBE": -12.1, "spread": 6.6}, "400 °C": {"r²SCAN": -4.3, "PBEsol": -0.9, "RPBE": -0.7, "spread": 3.6}}, "in_r²SCAN": {"start's_distance_from_the_void_Å": 0.2, "at_the_start": {"neighbours": {"Al": {"count": 1, "shortest_Å": 2.62, "mean_Å": 2.62}, "N": {"count": 6, "shortest_Å": 2.27, "mean_Å": 2.45}, "Ta": {"count": 9, "shortest_Å": 2.8, "mean_Å": 3.16}}, "charge_e": 0.82, "volume_Å³": 6.8, "moment_μB": 0.0, "atoms_near": "N 0.93 0.98 -1.83; N 0.81 -1.60 1.41; N 1.48 1.44 1.06; N -1.29 2.12 -0.68; N -2.23 -0.26 -1.32; Al 0.39 -2.59 -0.10; N -0.12 -1.85 -1.88; Ta -2.61 0.98 0.29; Ta -1.04 1.00 -2.49; Ta -0.59 -0.87 2.76; N -2.34 -0.45 1.76; Ta 2.69 1.10 -0.70; Ta 0.66 2.91 -0.94; Ta 2.26 -0.26 2.17; Ta 1.41 -0.77 -2.86; N -1.45 -2.97 0.25; N -1.74 2.20 1.79"}, "host_atoms_displaced_over_1_Å_at_the_start": {}, "rise_in_the_cell's_pressure_on_insertion_GPa": 0.97, "estimated_change_at_a_relaxed_volume_eV": {"solution_energy": -0.02, "barrier": -0.01}, "at_the_top": {"neighbours": {"Al": {"count": 2, "shortest_Å": 2.57, "mean_Å": 2.63}, "N": {"count": 5, "shortest_Å": 2.28, "mean_Å": 2.38}, "Ta": {"count": 5, "shortest_Å": 2.73, "mean_Å": 3.1}}, "charge_e": null, "moment_μB": 0.0}, "moving_most_across_the_top": "Al, 2.7 Å from the guest", "at_the_end": {"neighbours": {"Al": {"count": 2, "shortest_Å": 2.83, "mean_Å": 2.83}, "N": {"count": 5, "shortest_Å": 2.27, "mean_Å": 2.44}, "Ta": {"count": 6, "shortest_Å": 2.78, "mean_Å": 3.22}}, "charge_e": null, "moment_μB": 0.0}, "jump_Å": 2.6, "neighbours_left_behind": 10, "other_atoms_that_moved_over_1_Å": ["Al 1.6", "N 1.2"], "band": [[0.0, 0.0], [0.2, 0.23], [0.7, 1.0], [1.2, 1.67], [1.9, 2.17], [2.1, 2.27], [2.3, 2.09], [2.3, 2.08], [2.6, 1.99]], "other_bands'_tops_eV": ["2.27", "3.49 (unfinished)", "3.93 (unfinished)", "2.67 (unfinished)"], "moved_with_spin": false, "rise_in_the_cell's_pressure_from_start_to_top_GPa": 0.27}}, {"cell": 3, "solution_energy_eV": {"r²SCAN": 0.46, "PBEsol": 0.41, "RPBE": 0.8}, "end_over_start_eV": {"r²SCAN": 2.96, "PBEsol": 2.55, "RPBE": 2.43}, "log10_of_the_hop's_rate_per_s": {"100 °C": {"r²SCAN": -28.9, "PBEsol": -24.3, "RPBE": -22.9, "spread": 6.0}, "400 °C": {"r²SCAN": -10.0, "PBEsol": -7.5, "RPBE": -6.7, "spread": 3.3}}, "in_r²SCAN": {"start's_distance_from_the_void_Å": 0.5, "at_the_start": {"neighbours": {"Al": {"count": 3, "shortest_Å": 2.57, "mean_Å": 2.89}, "N": {"count": 6, "shortest_Å": 2.28, "mean_Å": 2.53}, "Ta": {"count": 7, "shortest_Å": 2.81, "mean_Å": 3.19}}, "charge_e": 0.82, "volume_Å³": 7.0, "moment_μB": 0.0, "atoms_near": "N 0.34 0.89 -2.07; N 0.94 0.31 2.16; N -0.94 2.30 0.02; Al -1.48 1.34 -1.62; N 2.60 -0.28 -0.12; N -0.17 -2.05 1.62; N -2.36 -0.29 -1.43; Al -1.47 -2.04 -1.20; Ta 1.89 -1.50 1.43; Ta -1.05 -0.49 2.67; N -2.59 0.06 1.39; Ta 2.46 0.84 -1.83; Ta 2.57 1.36 1.31; Ta 0.33 -1.16 -3.06; Al -2.38 1.89 1.32; Al 0.70 -3.26 -0.48; Ta 0.67 3.10 -1.36; Ta 0.12 3.01 1.75; N -1.21 1.81 2.85"}, "host_atoms_displaced_over_1_Å_at_the_start": {}, "rise_in_the_cell's_pressure_on_insertion_GPa": 0.51, "estimated_change_at_a_relaxed_volume_eV": {"solution_energy": 0.0, "barrier": -0.11}, "at_the_top": {"neighbours": {"Al": {"count": 3, "shortest_Å": 2.52, "mean_Å": 2.85}, "N": {"count": 3, "shortest_Å": 2.28, "mean_Å": 2.47}, "Ta": {"count": 7, "shortest_Å": 2.78, "mean_Å": 3.21}}, "charge_e": null, "moment_μB": 0.0, "atoms_near": "N 0.18 2.26 0.25; Al -1.74 -1.13 1.45; N -2.28 0.63 0.99; N -1.60 -0.14 -2.00; Ta 0.57 1.18 -2.45; N 1.44 -0.91 -2.34; Al -1.51 2.32 1.02; Ta 1.44 -2.48 -0.84; Ta 2.21 1.99 0.42; Al 0.66 -2.28 1.95; N -2.59 -1.93 -0.01; N 2.47 0.80 2.11; Ta 2.98 -1.00 1.17; Ta -3.30 -0.12 -0.79; Ta -0.31 -1.54 -3.01; Al -1.42 -2.94 -0.99; Ta 3.14 0.15 -1.60"}, "moving_most_across_the_top": "the guest", "at_the_end": {"neighbours": {"Al": {"count": 2, "shortest_Å": 2.62, "mean_Å": 2.79}, "N": {"count": 4, "shortest_Å": 2.29, "mean_Å": 2.52}, "Ta": {"count": 8, "shortest_Å": 2.86, "mean_Å": 3.23}}, "charge_e": 0.79, "volume_Å³": 7.5, "moment_μB": 0.0}, "jump_Å": 2.84, "neighbours_left_behind": 10, "other_atoms_that_moved_over_1_Å": ["Ta 2.6", "Ta 1.0"], "band": [[0.0, 0.0], [0.1, 1.4], [0.1, 0.95], [0.1, 1.71], [1.5, 2.69], [2.6, 3.04], [2.8, 2.83]], "band's_warnings": ["neb_end_point"], "other_bands'_tops_eV": ["3.58 (unfinished)", "3.99 (unfinished)", "4.24 (unfinished)"], "moved_with_spin": false, "rise_in_the_cell's_pressure_from_start_to_top_GPa": 1.98}}], "run_times": ["a search for paths on the learned potential PET-MAD-S 1.6 (113 atoms): 2,325 s on 16 vCPUs (Intel Xeon).", "r²SCAN relaxations and elastic bands in our DFT code, for a guest in a void, 12 runs (113 atoms): 45 to 121 s each on one H100.", "searches for saddles and their ends with a learned potential, and not DFT, 6 runs (113 atoms): 57 to 123 s each on one shared H100.", "searches for lower electronic states, and single points in r²SCAN, PBEsol and RPBE, in our DFT code, 6 runs (113 atoms): 107 to 135 s each on one H100.", "r²SCAN relaxation of an element's crystal in our DFT code (1 atoms): 8 s on 8 vCPUs (AMD EPYC).", "PBEsol relaxation of an element's crystal in our DFT code (1 atoms): 6 s on 8 vCPUs (AMD EPYC).", "RPBE relaxation of an element's crystal in our DFT code (1 atoms): 7 s on 8 vCPUs (AMD EPYC).", "searches for lower electronic states, and single points in r²SCAN, PBEsol and RPBE, in our DFT code, 3 runs (112 atoms): 40 to 44 s each on one H200."]}